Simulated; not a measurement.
{"formula": "MgIn2O4", "space_group": "P4_122", "property": "thermal expansion", "method": {"name": "the quasi-harmonic approximation to first order (Grüneisen's relation), by finite displacements in r²SCAN", "program": "The DFT code for the forces and stresses, with our own scripts for the phonons and their sums", "known_error": "In our test of r²SCAN on 31 insulators without moments, mostly simple and all bonded in three dimensions, the mean coefficient near 300 K was typically 9% from the measured one, and nine in ten were within 20%, while the seven whose axes were compared, all uniaxial, were typically 1 × 10⁻⁶/K off along an axis and 4 at worst, which a crystal that expands more may exceed."}, "notes": ["The phonons are frozen waves at 3 special wavevectors, in supercells of up to 56 atoms, with the crystal pulled and pushed by up to 0.8%.", "The modes and the stiffness are kept as at 0 K, so above 300 K a real crystal's coefficient usually rises further than these do.", "The full quasi-harmonic approximation, which lets the crystal soften as it swells and here, as a simplification, takes each frequency as a straight line in the strain, tends to overshoot in insulators.", "The listed modes are at the volume of 0 K, and their Grüneisen parameters are for pressure from all sides. A single mode's is less sure than a group's, above all at a low frequency.", "Left out are defects, melting and other changes of phase, and any anharmonicity beyond the modes' shift with strain.", "A mean coefficient is over the directions, and at one temperature unless a range is named. The bulk moduli are Reuss's bound. Those at 0 and 300 K are the static lattice's at those temperatures' volumes, so they have only the softening that comes from swelling. The modes are grouped by frequency, and their Grüneisen parameters are weighted by heat capacity. Those, the thermal pressures and any compliances are at the volume of 0 K with zero-point motion, and the mean coefficient is the thermal pressure over three times the modulus there.", "The remaining notes are on the crystal's structure and ground state.", "The gap of an oxide of Zn, Cd, In or tetravalent Sn in r²SCAN is often half the real one."], "values": {"mean_linear_expansion_at_300_K_1e-6_per_K": 6.2, "expansion_by_axis_at_300_K_1e-6_per_K": {"a": 6.3, "b": 6.3, "c": 6.2}, "thermal_pressure_by_axis_at_300_K_MPa_per_K": {"a": 2.8, "b": 2.8, "c": 2.8}, "compliances_at_0_K_per_TPa": {"S11 + S12": 6.19, "S13": -3.96, "S33": 10.1}, "mean_linear_expansion_by_temperature_1e-6_per_K": {"100 K": 1.4, "200 K": 4.5, "300 K": 6.2, "400 K": 7.1, "500 K": 7.6, "700 K": 8.0, "1000 K": 8.3, "1300 K": 8.4}, "mean_linear_expansion_from_300_to_1000_K_1e-6_per_K": 7.8, "fully_quasi_harmonic_expansion_at_300_K_1e-6_per_K": 6.4, "mean_gruneisen_parameter_at_300_K": 1.1, "mean_frequency_by_third_of_the_modes_cm-1": {"lowest": 150, "middle": 346, "highest": 529}, "gruneisen_parameter_by_third_of_the_modes": {"lowest": 0.4, "middle": 1.6, "highest": 1.5}, "part_of_mean_expansion_by_third_of_the_modes_1e-6_per_K": {"lowest": 1.0, "middle": 3.1, "highest": 2.2}, "thermal_pressure_at_300_K_MPa_per_K": 2.8, "zero_point_swelling_percent_of_volume": 0.75, "volume_at_300_K_Å3_per_atom": 12.63, "density_at_300_K_g_per_cm3": 5.97, "static_bulk_modulus_GPa": 155, "bulk_modulus_at_0_K_GPa": 151, "bulk_modulus_at_300_K_GPa": 150, "heat_capacity_at_constant_pressure_at_300_K_J_per_K_mol_atoms": 19.7, "specific_heat_at_300_K_J_per_g_K": 0.433, "calculated_wavevectors": [{"at": "Z", "percent_of_zone": 25.0, "modes_as_cm-1_and_gruneisen_parameter": [[62, -0.1], [62, -0.1], [64, 0.0], [64, 0.0], [100, 1.0], [100, 1.0], [105, -0.2], [105, -0.2], [121, 0.1], [121, 0.1], [134, 0.7], [134, 0.7], [136, 0.5], [136, 0.5], [137, 0.4], [137, 0.4], [148, 0.5], [148, 0.5], [160, 0.4], [160, 0.4], [177, 0.48], [177, 0.48], [190, 0.66], [190, 0.66], [231, 0.79], [231, 0.79], [263, 1.29], [263, 1.29], [285, 1.7], [285, 1.7], [289, 1.47], [289, 1.47], [307, 1.07], [307, 1.07], [313, 1.05], [313, 1.05], [323, 2.24], [323, 2.24], [327, 1.83], [327, 1.83], [335, 1.53], [335, 1.53], [359, 1.22], [359, 1.22], [359, 2.06], [359, 2.06], [370, 1.88], [370, 1.88], [377, 1.3], [377, 1.3], [393, 1.85], [393, 1.85], [402, 1.45], [402, 1.45], [411, 1.64], [411, 1.64], [429, 1.35], [429, 1.35], [441, 1.45], [441, 1.45], [459, 1.51], [459, 1.51], [463, 1.08], [463, 1.08], [464, 1.8], [464, 1.8], [484, 1.21], [484, 1.21], [525, 1.95], [525, 1.95], [533, 1.88], [533, 1.88], [535, 1.72], [535, 1.72], [542, 1.6], [542, 1.6], [588, 1.46], [588, 1.46], [635, 1.42], [635, 1.42], [638, 1.5], [638, 1.5], [657, 1.4], [657, 1.4]]}, {"at": "R", "percent_of_zone": 50.0, "modes_as_cm-1_and_gruneisen_parameter": [[75, -0.5], [75, -0.5], [78, -0.3], [78, -0.3], [89, -0.1], [89, -0.1], [96, -0.1], [96, -0.1], [120, 0.0], [120, 0.0], [133, 0.3], [133, 0.3], [134, 0.4], [134, 0.4], [151, 0.4], [151, 0.4], [166, 0.9], [166, 0.9], [174, 0.77], [174, 0.77], [191, 0.77], [191, 0.77], [204, 0.82], [204, 0.82], [244, 0.75], [244, 0.75], [249, 1.14], [249, 1.14], [279, 1.34], [279, 1.34], [289, 1.47], [289, 1.47], [297, 1.52], [297, 1.52], [315, 1.34], [315, 1.34], [326, 1.99], [326, 1.99], [329, 1.7], [329, 1.7], [344, 1.94], [344, 1.94], [355, 1.68], [355, 1.68], [366, 1.61], [366, 1.61], [368, 1.69], [368, 1.69], [383, 1.3], [383, 1.3], [392, 1.79], [392, 1.79], [392, 1.46], [392, 1.46], [400, 1.76], [400, 1.76], [428, 1.25], [428, 1.25], [446, 1.34], [446, 1.34], [453, 1.25], [453, 1.25], [464, 1.51], [464, 1.51], [471, 1.41], [471, 1.41], [489, 1.45], [489, 1.45], [523, 1.88], [523, 1.88], [525, 1.82], [525, 1.82], [538, 1.86], [538, 1.86], [556, 1.55], [556, 1.55], [604, 1.51], [604, 1.51], [610, 1.47], [610, 1.47], [649, 1.43], [649, 1.43], [660, 1.37], [660, 1.37]]}, {"at": "A", "percent_of_zone": 25.0, "modes_as_cm-1_and_gruneisen_parameter": [[93, -0.2], [93, -0.2], [96, -0.2], [96, -0.2], [110, 0.0], [110, 0.0], [115, 0.0], [115, 0.0], [124, 0.5], [124, 0.5], [131, 0.5], [131, 0.5], [144, 0.8], [144, 0.8], [144, 0.5], [144, 0.5], [174, 0.5], [174, 0.5], [182, 0.82], [182, 0.82], [184, 0.85], [184, 0.85], [190, 1.11], [190, 1.11], [245, 1.12], [245, 1.12], [263, 0.91], [263, 0.91], [289, 1.33], [289, 1.33], [289, 1.36], [289, 1.36], [302, 1.42], [302, 1.42], [313, 1.52], [313, 1.52], [315, 1.77], [315, 1.77], [330, 1.6], [330, 1.6], [334, 1.96], [334, 1.96], [358, 1.52], [358, 1.52], [365, 1.62], [365, 1.62], [366, 1.65], [366, 1.65], [382, 2.28], [382, 2.28], [392, 1.64], [392, 1.64], [411, 1.42], [411, 1.42], [417, 1.55], [417, 1.55], [427, 1.24], [427, 1.24], [438, 1.19], [438, 1.19], [452, 1.24], [452, 1.24], [475, 1.33], [475, 1.33], [478, 1.46], [478, 1.46], [501, 1.22], [501, 1.22], [517, 1.91], [517, 1.91], [518, 1.96], [518, 1.96], [544, 1.84], [544, 1.84], [548, 1.64], [548, 1.64], [613, 1.48], [613, 1.48], [619, 1.47], [619, 1.47], [636, 1.5], [636, 1.5], [654, 1.33], [654, 1.33]]}]}, "structure": {"cell": {"a": 6.278, "c": 8.883}, "sites": [["Mg", "4a", 0, 0.2371, 0], ["In", "4b", 0.5, 0.2374, 0], ["In", "4c", 0.2485, 0.2485, 0.375], ["O", "8d", 0.0137, 0.2434, 0.7644], ["O", "8d", 0.2447, 0.4752, 0.9946]], "relaxed_in": "r²SCAN", "starting_structure": "a calculated one from the Open Quantum Materials Database"}, "ground_state": {"method": "r²SCAN", "program": "dft", "energy_above_hull_meV_per_atom": 27, "magnetic_order": "none"}, "notes_on_the_results": {"notes": ["As a check, a set that samples the zone more coarsely (2 special wavevectors, in supercells of up to 56 atoms) gives a mean coefficient of 6.3 × 10⁻⁶/K and a mean Grüneisen parameter of 1.11, both at 300 K. Along an axis the two sets' coefficients differ by up to 0.3 × 10⁻⁶/K. Both sets were chosen by the learned potentials PET-OMAD and PET-MAD, which give 8.6 and 6.6 × 10⁻⁶/K for the mean coefficient at 300 K, on structures that the potentials relaxed and DFT didn't.", "In the coarser set of wavevectors, the Grüneisen parameters of the groups of modes differ by up to 0.03, and their mean frequencies by up to 2%.", "Modes with a negative Grüneisen parameter cancel 2% of what the rest adds to the mean coefficient. In the coarser set that share is 3%.", "In DFT the crystal has no imaginary mode at the wavevectors that were calculated for these numbers, near the volume that zero-point motion gives it. It is stable throughout the zone in the learned potentials PET-OMAD, PET-MAD and PET-OMat, on structures that the potentials relaxed and DFT didn't.", "A separate calculation of its harmonic spectrum, by frozen waves, found no imaginary mode at its own wavevectors."]}, "run_times": {"this_property": ["The learned potential PET-OMAD, relaxation, and quasi-harmonic phonons in supercells (28-atom unit cell): 6.8 min on 4 vCPUs (Intel Xeon).", "The learned potential PET-MAD, relaxation, and quasi-harmonic phonons in supercells (28-atom unit cell): 6.9 min on 4 vCPUs (Intel Xeon).", "The learned potential PET-OMat, relaxation, and quasi-harmonic phonons in supercells (28-atom unit cell): 6.3 min on 4 vCPUs (Intel Xeon).", "r²SCAN single point (28 atoms, 64 k-points): 37 s on 4 vCPUs (AMD EPYC).", "r²SCAN single point, 27 runs (28 atoms, 64 k-points): 14 to 52 s each on 4 vCPUs, summing to 15 min.", "r²SCAN single point, 304 runs (56 atoms): from 16 s (32 k-points) to 95 s (36 k-points) on 16 vCPUs, summing to 2.7 h.", "Together these used 45 vCPU-hours."]}}